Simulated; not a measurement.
{"formula": "V6RuGe", "space_group": "Pm-3", "property": "Mössbauer parameters", "of": {"nucleus": "99Ru"}, "method": {"name": "r²SCAN", "program": "dft", "known_error": "In our tests its isomer shifts missed 11 measured ones by 0.06 mm/s on average, of a range of 1.9."}, "notes": ["The parameters are for atoms at rest. Velocities are for the γ ray of 89.4 keV.", "The isomer shift is against Ru metal, from the density at the nucleus by a straight line that is fitted to the measured shifts of 11 sites. Four of those are complex ions, which we calculated in salts of our own choice."], "structure": {"cell": {"a": 4.738}, "sites": [["V", "6f", 0.2471, 0, 0.5], ["Ru", "1a", 0, 0, 0], ["Ge", "1b", 0.5, 0.5, 0.5]], "relaxed_in": "r²SCAN", "starting_structure": "a calculated one, made by putting other elements into a structure from the Materials Project or the Crystallography Open Database and relaxing it with the learned potential PET-OMat"}, "values": {"sites": {"Ru": {"isomer_shift_mm_per_s": 0.38, "quadrupole_coupling_mm_per_s": 0}}}, "ground_state": {"method": "r²SCAN", "program": "dft", "energy_above_hull_meV_per_atom": 31, "magnetic_order": "none"}, "notes_on_the_results": {"notes": ["By Löwdin's projections, Ru's d orbitals hold 7.32 electrons. These counts move charge from anions to cations, so they compare only between sites with like neighbours, and to about 0.03 electron."]}, "run_times": {"this_property": ["r²SCAN single point with electric field gradients (8 atoms, 3,456 k-points): 11 s on 16 vCPUs (AMD EPYC).", "r²SCAN single point with electric field gradients (8 atoms, 2,000 k-points): 18 s on 4 vCPUs (AMD EPYC).", "r²SCAN single point (8 atoms, 864 k-points): 14 s on 4 vCPUs (AMD EPYC).", "Together these used 5.1 vCPU-minutes."]}}